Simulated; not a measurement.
{"formula": "Rb2KIrF6", "space_group": "Fm-3m", "property": "relaxed structure and formation energy", "method": {"name": "r²SCAN", "program": "our DFT code", "known_error": "On oxides and halides in our tests, it missed measured formation enthalpies by 0.07 eV per atom and volumes by 1% on average. Its competing phases and elements may have used any of our builds. Put on one zero, their energies agreed within 0.13 meV per atom in nine of ten, but about one magnetic run in fifty ended in another state."}, "notes": ["A learned potential took the relaxation's first steps, and DFT finished it. No distortion of lower symmetry was looked for, except any that an order of spins or orbitals brings, so the crystal may be unstable against one.", "The values with spin–orbit coupling rest on a further run, with no atom moved. All the others leave it out. In our tests on six compounds, our DFT code and VASP differed by 0.01 eV per atom on average in the coupling's effect on the formation energy.", "The hull is built from a list of measured and predicted phases of these elements, in the same method. Most of those were relaxed by a learned potential and then loosely by DFT, which in a few left the potential's cell as it was.", "In our tests the cohesive energies of 22 transition metals missed by 0.4 eV per atom on average, and a compound carries its elements' errors in proportion.", "The formation energy is relative to bcc Rb, bcc K, fcc Ir and F₂ molecules.", "The relaxed crystal is itself among the listed phases, one from the Materials Project.", "In our tests on compounds of Rh, Ir, Pd, Pt or Au with oxygen or a halogen, the gap in r²SCAN was typically 30 to 50% narrower than HSE06's, which may itself be too wide.", "With spin–orbit coupling a gap in r²SCAN is usually too narrow, so it needn't be nearer the real one than the gap without."], "values": {"formation_energy_eV_per_atom": -2.517, "energy_above_hull_meV_per_atom": 8, "cohesive_energy_eV_per_atom": 3.99, "band_gap_eV": 3.15, "gap_is_direct": true, "least_direct_gap_eV": 3.15, "density_g_per_cm3": 4.78, "volume_Å3_per_atom": 17.93, "magnetic_order": "none", "formation_energy_with_spin_orbit_eV_per_atom": -2.527, "band_gap_with_spin_orbit_eV": 2.83, "least_direct_gap_with_spin_orbit_eV": 2.83, "dimensions_of_bonding": 3, "is_polar": false, "nearest_neighbours_Å": {"Ir–F": 2.01, "K–F": 2.47, "Rb–F": 3.17}, "neighbours": {"Rb": "12 F at 3.17 Å [RbF₁₂ cuboctahedron]", "K": "6 F at 2.47 Å [KF₆ octahedron]", "Ir": "6 F at 2.01 Å [IrF₆ octahedron]", "F": "1 Ir at 2.01 Å, 1 K at 2.47 Å and 4 Rb at 3.17 Å"}, "shortest_distances_of_other_pairs_Å": {"Rb–K": 3.88, "Rb–Ir": 3.88}, "lowest_mixture_of_other_formulas": [{"formula": "Rb2IrF6", "space_group": "P-3m1", "share_of_atoms": 0.675, "formation_energy_eV_per_atom": -2.434, "structure_is_from": "the Materials Project"}, {"formula": "KF", "space_group": "Fm-3m", "share_of_atoms": 0.2, "formation_energy_eV_per_atom": -2.929, "structure_is_from": "the Materials Project"}, {"formula": "RbF", "space_group": "Fm-3m", "share_of_atoms": 0.1, "formation_energy_eV_per_atom": -2.87, "structure_is_from": "the Materials Project"}, {"formula": "Ir", "share_of_atoms": 0.025}], "energy_above_that_mixture_meV_per_atom": -1}, "structure": {"cell": {"a": 8.951}, "sites": [["Rb", "8c", 0.25, 0.25, 0.25], ["K", "4a", 0, 0, 0], ["Ir", "4b", 0.5, 0.5, 0.5], ["F", "24e", 0.2755, 0, 0]], "relaxed_in": "r²SCAN", "before_relaxation": {"source": "a calculated one from the Materials Project", "space_group": "Fm-3m", "cell": {"a": 9.124}, "sites": [["Rb", "8c", 0.25, 0.25, 0.25], ["K", "4a", 0, 0, 0], ["Ir", "4b", 0.5, 0.5, 0.5], ["F", "24e", 0.2766, 0, 0]]}}, "notes_on_the_results": {"notes": ["The crystal lies 8 meV per atom above another structure of this formula, one built by analogy with a form of Rb₂KGaF₆, in space group I4/m. That structure has a formation energy of −2.525 eV per atom and 17.4 Å³ per atom, and is listed with 50 atoms in its primitive cell. On its own mesh of k-points, that structure's gap is 3.0 eV in r²SCAN.", "No moments survive from a start with parallel spins.", "The band gap is direct, at X. The valence bands are as high at W, to within 0.01 eV."]}, "run_times": {"relaxation_and_ground_state": ["The learned potential PET-MAD, first guess at the structure, which DFT may not use (10 atoms): 11 s on 4 vCPUs (AMD EPYC).", "Our DFT code, r²SCAN single point, 3 runs (10 atoms): from 7 s (4×4×4 k-mesh) to 11 s (4×4×4 k-mesh, spin-polarised) on 4 vCPUs (Intel Xeon), summing to 27 s.", "Our DFT code, r²SCAN relaxation (10 atoms, 4×4×4 k-mesh, 3 steps): 9 s on 4 vCPUs (Intel Xeon).", "Our DFT code, r²SCAN single point with band energies, 3 runs (10 atoms, 4×4×4 k-mesh): from 7 s (bands at 15 k-points) to 14 s (bands at 33 k-points) on 4 vCPUs (Intel Xeon), summing to 33 s.", "Our DFT code, r²SCAN+SOC single point with band energies (10 atoms, 4×4×4 k-mesh, bands at 8 k-points): 16 s on 4 vCPUs (Intel Xeon).", "Our DFT code, r²SCAN+SOC single point with band energies (10 atoms, 4×4×4 k-mesh, with a search for the band edges over many further k-points): 3 s on 16 vCPUs (AMD EPYC).", "Together these used 7.2 vCPU-minutes."]}}